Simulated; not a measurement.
{"fragment": "CH3Cl", "formula": "CH3Cl", "face": "ScSi(010)", "about": "Part of a network of reactions for the thermal atomic layer deposition of ScSi on itself. The slab was cut from the crystal at rev-vdW-DF2's lattice (a = 3.975, b = 9.870, c = 3.658 Å), and is 7.6 Å thick, with its lowest 50% of atoms held and Sc and Si outermost. In rev-vdW-DF2 it had the lowest surface energy of 26 endings of 9 low-index faces that aren't polar, each in its smallest cell, at chemical potentials midway between those of the film's equilibria with its two neighbouring solids. In rev-vdW-DF2's tests of this slab with Cl, CO and an adatom, a finer k-mesh than the energies' moved an energy of adsorption by up to 0.01 eV (0.6%), a wider cell (where the site was the same) by 0.007 eV (0.3%), and more held layers by 0.02 eV (1.1%), where the percentages are of those energies' mean size. Its low work function can bring the program's warning of density in the vacuum, but 7.5 Å more vacuum moved the energies of HN(CH₃)₂, CH₃ and Br by at most 0.001 eV (0.1% of their binding).", "method": "Plane-wave PAW DFT. rev-vdW-DF2 made the structures and vibrations, from starts that learned potentials proposed, and r²SCAN+rVV10, optB88-vdW and RPBE are single points on those structures. optB88-vdW is close kin to rev-vdW-DF2, so their agreement shows little, and RPBE has no dispersion, so it binds large fragments too weakly. A star marks what is adsorbed. Each fragment is alone in its cell on a clean face, where a film that grows is crowded and rough. Energies are electronic, with no zero-point energy unless they say so. The slab is Sc32Si32, with its lowest 32 atoms held, in a cell of 1.16 nm² by 25 Å, with a dipole correction. Its k-mesh is 2×2 shifted for structures and 3×3 for energies, which are extrapolated from a Gaussian smearing of 0.2 eV. Each energy had a search for lower electronic states. rev-vdW-DF2's also tested for a magnet, and the other methods have spin only where it found one. Free molecules and solids were relaxed in rev-vdW-DF2 too, in cells and meshes of their own, and each method has one cutoff for them and the slab. Atoms count as bonded within 1.22 times the sum of their covalent radii plus 0.1 Å, and hollows of different stacking aren't told apart. Wavenumbers are with the slab held still, so by the reduced mass the stretch of a bond to one of its atoms is too low, by up to about half where that atom is much the lighter.", "search": "The learned potential PET-MAD relaxed 40 starts, which were made by docking it at random sites. It then tried 16 changes to the lowest. Another learned potential relaxed 96 more starts. DFT relaxed 5 of the proposed structures.", "known_errors": ["Against 9 binding energies of H, O and small molecules on Ru, Rh and Ir, derived from measurements, the mean absolute error was 0.33 eV (29% of the mean size) in rev-vdW-DF2, 0.49 (43%) in r²SCAN+rVV10, 0.33 (29%) in optB88-vdW and 0.29 (25%) in RPBE. In rev-vdW-DF2, all of them were too strong. RPBE's error is mostly that of NH₃ and two alkanes, which it binds too weakly or not at all. In rev-vdW-DF2, 7 differences between them of over 0.2 eV (0.61 on average) were 25% off, and 100% had the right sign. So rev-vdW-DF2 missed our pass mark (0.2 eV and 25%, with differences under 50% off and 85% right in sign). Trends between faces are barely tested. No measured case had a halogen, a precursor or a large ligand, or was on Mo or a compound.", "A random 75 early fragments were searched again, about three times as hard and from another seed. In rev-vdW-DF2 that found a state over 0.1 eV lower (3% of a mean formation energy) in 6 of them, by at most 0.8 eV. The larger ones among them had had about 50 to 65 starts on PET-MAD, where later ones have 112."], "adsorption_energy_eV": {"reaction": "CH3Cl(g) → CH3Cl*", "rev-vdW-DF2": -0.62, "r²SCAN+rVV10": -0.66, "optB88-vdW": -0.67, "RPBE": -0.15, "range": "0.52 eV, 99% of their mean size (0.05 eV without RPBE)", "signs": "agree"}, "formation_energy_eV": {"reaction": "CH4(g) + HCl(g) → CH3Cl* + H2(g)", "rev-vdW-DF2": 0.23, "r²SCAN+rVV10": 0.28, "optB88-vdW": 0.15, "RPBE": 0.79, "range": "0.64 eV, 177% of their mean size (0.13 eV without RPBE)", "signs": "agree"}, "desorption": {"about": "Whole, by detailed balance with an ideal gas, assuming that every collision sticks with no barrier, on 15 sites a nm². It may react sooner. The adsorbate's atoms vibrate harmonically on a rigid slab, with imaginary modes and those under 50 cm⁻¹ raised to that, which understates the entropy of what is loosely bound.", "°C": [200, 300, 400], "rev-vdW-DF2_zero_point_change_on_adsorbing_eV": 0.02, "free_energy_of_adsorption_at_10_Pa_eV": {"rev-vdW-DF2": [0.45, 0.65, 0.86], "r²SCAN+rVV10": [0.41, 0.61, 0.82], "optB88-vdW": [0.39, 0.6, 0.81], "RPBE": [0.92, 1.12, 1.33]}, "log10_rate_constant_per_s": {"rev-vdW-DF2": [8.8, 9.8, 10.4], "r²SCAN+rVV10": [8.4, 9.4, 10.1], "optB88-vdW": [8.2, 9.3, 10.0], "RPBE": [13.8, 13.9, 13.9], "range": [5.6, 4.6, 3.9], "range_without_RPBE": [0.6, 0.5, 0.4]}}, "in_rev-vdW-DF2": {"bonded": "Cl to 1 Sc", "bonds_to_the_slab_Å": {"Cl5–Sc(s)": [2.68]}, "own_bonds_Å": {"C1–H2": 1.09, "C1–H3": 1.1, "C1–H4": 1.1, "C1–Cl5": 1.82}, "bader_charge_e": -0.11, "bader_charges_e": {"C1": 0.09, "H2": 0.05, "H3": 0.05, "H4": 0.05, "Cl5": -0.35}, "work_function_eV": {"clean": 2.93, "with_it": 2.6}, "d_band_centre_of_the_bonded_atoms_when_clean_eV": 1.38, "largest_move_of_a_slab_atom_Å": 0.04, "wavenumbers_cm-1": "22 46 48 112 119 153 595 980 991 1304 1402 1420 2955 3056 3079", "poses_and_their_eV_above_it_on_the_structures_mesh": [["Cl to 1 Sc", 0.0], ["Cl to 2 Sc", 0.03]], "structure_Å": "C1 0.00 0.00 3.32; H2 -0.04 0.03 4.41; H3 0.96 0.34 2.93; H4 -0.26 -0.99 2.92; Cl5 -1.27 1.16 2.71; Sc(s) -1.17 1.08 0.04"}, "run_times": ["a search for a fragment's poses with the learned potential PET-MAD (69 atoms): 139 s on 16 vCPUs (AMD EPYC).", "relaxations with a learned potential, and not DFT (69 atoms): 12 s on one shared H100.", "rev-vdW-DF2 relaxation of a slab, 6 runs (64 to 69 atoms): 61 to 282 s each on 16 vCPUs (AMD EPYC, Intel Xeon).", "rev-vdW-DF2 single point on a slab, with a search for lower electronic states, 3 runs (64 to 69 atoms): 26 to 260 s each on 16 vCPUs (AMD EPYC, Intel Xeon).", "r²SCAN+rVV10 single point on a slab, with a search for lower electronic states, 2 runs (64 to 69 atoms): 99 to 319 s each on 16 vCPUs (AMD EPYC, Intel Xeon).", "optB88-vdW single point on a slab, with a search for lower electronic states, 2 runs (64 to 69 atoms): 34 to 127 s each on 16 vCPUs (AMD EPYC, Intel Xeon).", "RPBE single point on a slab, with a search for lower electronic states, 2 runs (64 to 69 atoms): 48 to 75 s each on 16 vCPUs (Intel Xeon).", "rev-vdW-DF2 force constants of an adsorbate by finite differences in the DFT code (69 atoms): 389 s on 16 vCPUs (AMD EPYC)."]}